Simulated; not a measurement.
{"formula": "Ca2AgSbO6", "space_group": "P2_1/m", "property": "relaxed structure and formation energy", "method": {"name": "r²SCAN", "program": "dft", "known_error": "On oxides and halides in our tests, it missed measured formation enthalpies by 0.07 eV per atom and volumes by 1% on average. Its competing phases and elements may have used any of our builds. Put on one zero, their energies agreed within 0.13 meV per atom in nine of ten, but about one magnetic run in fifty ended in another state."}, "notes": ["A learned potential took the relaxation's first steps, and DFT finished it. No distortion of lower symmetry was looked for, except any that an order of spins or orbitals brings, so the crystal may be unstable against one.", "The values with spin–orbit coupling rest on a further run, with no atom moved. All the others leave it out.", "The hull is built from a list of measured and predicted phases of these elements, in the same method. Most of those were relaxed by a learned potential and then loosely by DFT, which in a few left the potential's cell as it was.", "In our tests the cohesive energies of 22 transition metals missed by 0.4 eV per atom on average, and a compound carries its elements' errors in proportion.", "A label such as Ca1 counts that element's sites, in the structure's order.", "The formation energy is relative to fcc Ag, fcc Ca, rhombohedral Sb and O₂ molecules.", "Our list of phases has no other structure of this formula, so none was compared.", "The relaxed crystal is itself among the listed phases, one from the Materials Project.", "In our tests on oxides and fluorides of Cu or Ag that is beyond divalent, the gap in r²SCAN was typically 45 to 65% narrower than HSE06's, which may itself be too wide."], "values": {"formation_energy_eV_per_atom": -1.958, "energy_above_hull_meV_per_atom": 51, "cohesive_energy_eV_per_atom": 4.62, "band_gap_eV": 0.9, "gap_is_direct": false, "least_direct_gap_eV": 0.95, "density_g_per_cm3": 5.27, "volume_Å3_per_atom": 12.78, "magnetic_order": "none", "formation_energy_with_spin_orbit_eV_per_atom": -1.955, "band_gap_with_spin_orbit_eV": 0.9, "least_direct_gap_with_spin_orbit_eV": 0.95, "dimensions_of_bonding": 3, "is_polar": false, "nearest_neighbours_Å": {"Sb–O": 1.94, "Ag–O": 2.0, "Ca–O": 2.29}, "neighbours": {"Ag": "6 O (2 at 2.00, 2 at 2.02 and 2 at 2.86 Å) [AgO₄ square, angles 84 to 96°]", "Ca1": "8 O at 2.40 to 2.57 Å", "Ca2": "6 O at 2.29 to 2.57 Å", "Sb": "6 O (2 at 1.94 and 4 at 2.02 Å) [SbO₆ octahedron, angles 84 to 96°]", "O1": "2 Sb at 2.02 Å (140° apart) and 2 Ca at 2.37 and 2.44 Å", "O2": "2 Ag at 2.00 Å (144° apart) and 2 Ca at 2.31 and 2.40 Å", "O3": "1 Ag at 2.02 Å, 1 Sb at 2.02 Å (Ag–O–Sb 130°) and 2 Ca at 2.40 and 2.57 Å", "O4": "1 Sb at 1.94 Å, 3 Ca (1 at 2.29, 1 at 2.54 and 1 at 2.57 Å) and 1 Ag at 2.86 Å"}, "shortest_distances_of_other_pairs_Å": {"Ag–Ca": 3.22, "Ca–Sb": 3.4, "Ca–Ca": 3.59, "Ag–Sb": 3.67, "Ag–Ag": 3.8, "Sb–Sb": 3.8}, "lowest_mixture_of_other_formulas": [{"formula": "Ca2Sb2O7", "space_group": "Imma", "share_of_atoms": 0.55, "formation_energy_eV_per_atom": -2.36, "structure_is_from": "the Materials Project"}, {"formula": "CaAg2O4", "space_group": "I4_1/a", "share_of_atoms": 0.35, "formation_energy_eV_per_atom": -1.112, "structure_is_from": "the Materials Project"}, {"formula": "CaO", "space_group": "Fm-3m", "share_of_atoms": 0.1, "formation_energy_eV_per_atom": -3.219, "structure_is_from": "the Materials Project"}], "energy_above_that_mixture_meV_per_atom": 51}, "structure": {"cell": {"a": 5.706, "b": 7.594, "c": 6.05, "beta": 102.91}, "sites": [["Ag", "2a", 0, 0, 0], ["Ca", "2e", 0.0303, 0.25, 0.5776], ["Ca", "2e", 0.5439, 0.25, 0.0445], ["Sb", "2d", 0.5, 0, 0.5], ["O", "2e", 0.5933, 0.25, 0.4437], ["O", "2e", 0.9034, 0.25, 0.9299], ["O", "4f", 0.157, 0.0415, 0.3294], ["O", "4f", 0.3776, 0.0536, 0.7668]], "relaxed_in": "r²SCAN", "before_relaxation": {"source": "a calculated one from the Materials Project", "space_group": "P2_1/m", "cell": {"a": 5.821, "b": 7.721, "c": 6.086, "beta": 101.82}, "sites": [["Ag", "2a", 0, 0, 0], ["Ca", "2e", 0.0257, 0.25, 0.574], ["Ca", "2e", 0.5384, 0.25, 0.0414], ["Sb", "2d", 0.5, 0, 0.5], ["O", "2e", 0.5968, 0.25, 0.4421], ["O", "2e", 0.8974, 0.25, 0.9288], ["O", "4f", 0.163, 0.043, 0.3315], ["O", "4f", 0.371, 0.0541, 0.7684]]}}, "notes_on_the_results": {"notes": ["Through its 6 O, Ag shares faces with 2 Ca, edges with 2 Ca, and corners with 2 Ag (Ag–O–Ag 144°), 4 Ca and 4 Sb. Through its 8 O, Ca1 shares faces with 2 Ag, edges with 3 Ca and 4 Sb, and corners with 2 Ag and 4 Ca. Through its 6 O, Ca2 shares edges with 2 Ag, 3 Ca and 2 Sb, and corners with 2 Ag, 4 Ca (Ca–O–Ca 103 to 140°) and 2 Sb. Through its 6 O, Sb shares edges with 6 Ca, and corners with 4 Ag, 2 Ca and 2 Sb (Sb–O–Sb 140°).", "No lower state came from starting with parallel or opposed spins.", "The band gap is indirect, from the zone-boundary point k = (0.5, 0, −0.5) to the zone-boundary point k = (0, 0, 0.5). The least direct gap lies at a point near k = (0.22, 0, 0.35). Here k is in the reciprocal axes of the conventional cell."]}, "run_times": {"relaxation_and_ground_state": ["The learned potential PET-MAD, first guess at the structure, which DFT may not use (20 atoms): 19 s on 4 vCPUs (AMD EPYC).", "r²SCAN single point, 3 runs (20 atoms): from 11 s (48 k-points, light settings) to 23 s (36 k-points, spin-polarised) on 4 vCPUs (AMD EPYC), summing to 49 s.", "r²SCAN single point, 3 runs (20 atoms): from 9 s (150 k-points) to 16 s (192 k-points) on 16 vCPUs (AMD EPYC), summing to 35 s.", "r²SCAN relaxation (20 atoms, 72 k-points, 6 steps): 19 s on 16 vCPUs (AMD EPYC).", "r²SCAN single point with band energies, 3 runs (20 atoms, 90 k-points): from 9 s (bands at 10 k-points) to 20 s (bands at 176 k-points) on 16 vCPUs (AMD EPYC), summing to 39 s.", "r²SCAN+SOC single point with band energies (20 atoms, 48 k-points, bands at 14 k-points): 24 s on 16 vCPUs (AMD EPYC).", "Together these used 36 vCPU-minutes."]}}